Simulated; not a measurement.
{"material": "amorphous Ti₆₁Y₂₃Mg₁₆ oxide", "family": "amorphous high-κ oxides", "design": {"base": "Ti", "second": "Y", "second_percent": 23, "third": "Mg", "third_percent": 16, "fourth": null, "fourth_percent": 0, "nitrogen": 0}, "nominal_atomic_percent": {"Mg": 5.87, "O": 63.3, "Ti": 22.39, "Y": 8.44}, "method": "The learned potential PET-MAD-S 1.6 cooled 6 melts of about 99 atoms (starting temperature 3400 to 3800 K) at 74 to 230 K/ps, with its pressure corrected to DFT's, to 45% of their starting temperature, and then to 300 K in a few ps. r²SCAN+rVV10 then relaxed each glass's atoms and volume at 0 K. Springs kept the hot anions from pairing. So fast a quench leaves more disorder than a real glass has, and the composition may really crystallise or unmix. VASP then calculated the cells in r²SCAN+rVV10 at one k-point, without spin. A cell counts as relaxed if no force is over 0.15 eV/Å. A learned potential proposes how the ions follow a strain or a field, and directions in which it slides are pinned. That can leave one cell's modulus a fifth too high. The moduli are Voigt's averages, an upper bound. Neighbours are counted within 1.32 times the cation's usual distance to its three nearest anions, and their means are over the cations. The mean bond length averages each kind of bond's median. The formation energy is from the elements' crystals and molecules, whose runs had their own cutoff and k-meshes, with no correction. The electrons' responses are plain r²SCAN's. The spectrum is of independent electrons on a finer mesh, with the empty bands raised by HSE06's shift. Tauc's line is fitted where α is 30,000 to 200,000 per cm, and no gap is given where it ends well below the cells' lowest transitions. The index is at 633 nm, from ε∞ in a finite field, with that spectrum's dispersion.", "check_against_measurements": {"summary": "Against measurements on dense films and bulk glasses of oxides and oxynitrides, this method's mean error, and its root-mean-square error in a change, were: density 1% low and 5% (45 cases); Young's modulus 18% low and 21% (29 cases); index 1% high and 3% (34 cases); dielectric constant κ 3% low and 37% (76 cases); Tauc gap 13% low and 23% (31 cases, and 1 with no value). Over amorphous materials of all sorts, they were 1% high and 2% for 50 bond lengths, and 1% high and 13% for 53 coordination numbers. No formation energy or thermal conductivity was compared.", "properties": {"density": {"bar": "met", "least_change_taken_as_resolved": "12%"}, "Young's modulus": {"bar": "missed, with an error in a change of 21% (23% among films), against a bar of 11% and 64% for predicting no change", "least_change_taken_as_resolved": "26%"}, "refractive index": {"bar": "missed, with an error in a change of 4.1% among films, against a bar of 3.5% and 19% for predicting no change", "least_change_taken_as_resolved": "7%"}, "dielectric constant κ": {"bar": "missed, with an error in a change of 37% (45% among films), against a bar of 15% and 90% for predicting no change", "least_change_taken_as_resolved": "57%"}, "Tauc gap": {"bar": "missed, with an error in a change of 23%, against a bar of 9% and 39% for predicting no change", "least_change_taken_as_resolved": "26%"}, "mean bond length": {"bar": "missed, with an error in a change of 2.7% among films, against a bar of 2% and 22% for predicting no change", "least_change_taken_as_resolved": "4%"}, "mean coordination number": {"bar": "missed, with an error in a change of 13% (15% among films), against a bar of 10% and 69% for predicting no change", "least_change_taken_as_resolved": "17%"}}}, "density_g_per_cm3": {"mean": 4.177, "standard_error": 0.024, "cells": 6}, "youngs_modulus_gpa": {"mean": 117.001, "standard_error": 3.884, "cells": 6}, "refractive_index": {"mean": 2.171, "standard_error": 0.013, "cells": 4}, "static_dielectric_constant": {"mean": 22.944, "standard_error": 1.508, "cells": 4}, "tauc_gap_ev": {"mean": 4.28, "standard_error": 0.083, "cells": 4}, "mean_coordination": {"mean": 5.784, "standard_error": 0.045, "cells": 6}, "mean_bond_length_angstrom": {"mean": 2.055, "standard_error": 0.002, "cells": 6}, "formation_energy_ev_per_atom": {"mean": -3.42, "standard_error": 0.007, "cells": 6}, "reuss_lower_bound_on_youngs_modulus_gpa": 108.026, "neighbours": {"Mg": {"O": {"number": 5.314, "median_distance_angstrom": 2.038}}, "O": {"Mg": {"number": 0.495, "median_distance_angstrom": 2.038}, "Ti": {"number": 1.931, "median_distance_angstrom": 1.929}, "Y": {"number": 0.928, "median_distance_angstrom": 2.326}}, "Ti": {"O": {"number": 5.459, "median_distance_angstrom": 1.929}}, "Y": {"O": {"number": 6.98, "median_distance_angstrom": 2.326}}}, "spectrum": {"note": "Near and below the gap it includes the defect states that so fast a quench leaves.", "photon_energy_ev": [3.3, 3.8, 4.3, 4.8, 5.3, 5.8, 6.3, 6.8, 7.3], "epsilon_2": [0.0, 0.0, 0.06, 0.74, 2.875, 4.664, 5.318, 4.945, 4.734]}, "notes_on_the_results": {"remarks": ["1 of the 6 melts showed Bragg peaks at first, and ended amorphous only when cooled again, faster.", "HSE06's highest filled and lowest empty levels at Γ, which may be a defect's, lie 4.27, 4.12, 4.14, 4.34 eV apart in the cells. It puts the six levels on each side of the gap 1.20 eV further apart, on average, than r²SCAN does.", "Tauc's line is fitted to the cells' mean r²SCAN spectrum of independent electrons, raised by that much, where α is 30,000 to 200,000 cm⁻¹. α first reaches 10,000 cm⁻¹ at 4.40 eV and 100,000 cm⁻¹ at 4.95 eV.", "The cells' own indices are 2.185, 2.199, 2.160, 2.140, and those cells' mean density is 4.144 g/cm³."]}, "run_times": ["melt and quench on the learned potential PET-MAD-S 1.6 (with VASP's single points, to correct its pressure), 6 runs (98 to 101 atoms): 4,750 to 10,537 s each on 4 vCPUs (AMD EPYC).", "r²SCAN+rVV10 relaxation in VASP, 6 runs (98 to 101 atoms): 298 to 698 s each on 16 vCPUs (AMD EPYC, Intel Xeon).", "r²SCAN response to a field in VASP, 4 runs (98 to 101 atoms): 1,257 to 1,843 s each on 16 vCPUs (AMD EPYC).", "r²SCAN+rVV10 force constants in VASP, 4 runs (98 to 101 atoms): 631 to 733 s each on 16 vCPUs (AMD EPYC, Intel Xeon).", "r²SCAN+rVV10 elastic constants in VASP, 6 runs (98 to 101 atoms): 900 to 1,466 s each on 16 vCPUs (AMD EPYC, Intel Xeon).", "HSE06 levels in VASP, 4 runs (98 to 101 atoms): 220 to 395 s each on 16 vCPUs (AMD EPYC, Intel Xeon).", "r²SCAN optical spectrum in VASP, 4 runs (98 to 101 atoms): 773 to 1,111 s each on 16 vCPUs (AMD EPYC)."]}